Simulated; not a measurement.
{"material": "amorphous Ga₃₇In₃₃Sn₃₀ oxide", "family": "amorphous oxide semiconductors", "design": {"base": "Ga", "second": "Sn", "second_percent": 30, "third": "In", "third_percent": 33, "fourth": null, "fourth_percent": 0}, "nominal_atomic_percent": {"Ga": 13.96, "In": 12.45, "O": 62.26, "Sn": 11.32}, "method": "One cell of this glass, which learned potentials quenched from the melt and DFT then relaxed. One cell's values scatter about the glass's. Springs kept the hot anions from pairing. So fast a quench leaves more disorder than a real glass has, and the composition may really crystallise or unmix. VASP then calculated the cells in r²SCAN+rVV10 at one k-point, without spin. A cell counts as relaxed if no force is over 0.15 eV/Å. A learned potential proposes how the ions follow a strain or a field, and directions in which it slides are pinned. That can leave one cell's modulus a fifth too high. The moduli are Voigt's averages, an upper bound. Neighbours are counted within 1.32 times the cation's usual distance to its three nearest anions, and their means are over the cations. The mean bond length averages each kind of bond's median. The formation energy is from the elements' crystals and molecules, whose runs had their own cutoff and k-meshes, with no correction. The electrons' responses are plain r²SCAN's. ε∞ is from our DFT code, by perturbation theory on a 3×3×3 mesh, with the cells as VASP had relaxed them. The ions' part of κ is VASP's, with Born charges from a finite field at one k-point. The spectrum is VASP's, of independent electrons on a 3×3×3 mesh, with the empty bands raised by HSE06's shift. Tauc's line is fitted where α is 30,000 to 200,000 per cm, and no gap is given where it ends well below the cells' lowest transitions. The index is at 633 nm, from our DFT code's ε∞, with that spectrum's dispersion.", "check_against_measurements": {"summary": "Against measurements on dense films and bulk glasses of oxides and oxynitrides, this method's mean error, and its root-mean-square error in a change, were: density 1% low and 5% (45 cases); Young's modulus 18% low and 21% (29 cases); index 1% high and 3% (34 cases); dielectric constant κ 3% low and 37% (76 cases); Tauc gap 13% low and 23% (31 cases, and 1 with no value). Over amorphous materials of all sorts, they were 1% high and 2% for 50 bond lengths, and 1% high and 13% for 53 coordination numbers. No formation energy or thermal conductivity was compared. Those cases had ε∞ from VASP's finite field at one k-point, so the index and κ with our DFT code's ε∞ haven't been compared with measurements.", "properties": {"density": {"bar": "met", "least_change_taken_as_resolved": "12%"}, "Young's modulus": {"bar": "missed, with an error in a change of 21% (23% among films), against a bar of 11% and 64% for predicting no change", "least_change_taken_as_resolved": "26%"}, "refractive index": {"bar": "missed, with an error in a change of 4.1% among films, against a bar of 3.5% and 19% for predicting no change", "least_change_taken_as_resolved": "7%"}, "dielectric constant κ": {"bar": "missed, with an error in a change of 37% (45% among films), against a bar of 15% and 90% for predicting no change", "least_change_taken_as_resolved": "57%"}, "mean bond length": {"bar": "missed, with an error in a change of 2.7% among films, against a bar of 2% and 22% for predicting no change", "least_change_taken_as_resolved": "4%"}, "mean coordination number": {"bar": "missed, with an error in a change of 13% (15% among films), against a bar of 10% and 69% for predicting no change", "least_change_taken_as_resolved": "17%"}}}, "atoms_in_the_cell": {"Ga": 14, "In": 12, "O": 63, "Sn": 12}, "density_g_per_cm3": 6.145, "youngs_modulus_gpa": 108.028, "mean_coordination": 5.237, "mean_bond_length_angstrom": 2.035, "formation_energy_ev_per_atom": -1.844, "static_dielectric_constant": 13.545, "refractive_index": 2.063, "bulk_modulus_gpa": 92.174, "shear_modulus_gpa": 41.401, "electronic_dielectric_constant": 4.056, "hse06_gap_between_levels_at_gamma_ev": 2.217, "failures": [], "structure_from_the_learned_potential": {"cubic_cell_side_angstrom": 10.879, "positions_angstrom": {"Ga": [[1.882, 2.598, 3.916], [6.989, 3.73, 2.398], [2.315, 7.268, 7.122], [2.851, 2.295, 6.84], [5.796, 6.295, 10.439], [7.121, 6.845, 2.317], [9.297, 10.068, 7.057], [6.87, 10.034, 2.434], [10.811, 3.8, 1.656], [0.33, 9.362, 10.841], [2.619, 1.506, 0.436], [2.332, 9.346, 4.865], [9.212, 5.095, 4.254], [9.297, 3.884, 9.13]], "In": [[2.487, 10.213, 8.333], [0.091, 1.247, 8.957], [3.397, 4.662, 2.044], [0.331, 0.151, 2.834], [10.331, 6.24, 10.397], [4.136, 0.505, 2.915], [3.616, 7.988, 1.972], [7.634, 1.357, 8.336], [0.745, 6.88, 3.721], [10.624, 2.766, 6.133], [1.949, 3.852, 9.451], [7.937, 8.842, 10.175]], "O": [[8.146, 10.119, 8.509], [6.942, 1.034, 6.323], [9.8, 4.329, 0.109], [6.241, 8.996, 6.131], [8.767, 10.18, 5.231], [4.537, 10.31, 7.623], [7.691, 8.488, 2.999], [9.238, 8.174, 6.866], [3.449, 3.241, 0.181], [1.15, 6.547, 5.83], [9.784, 0.987, 7.172], [4.119, 6.665, 0.257], [7.867, 3.353, 8.232], [0.999, 9.087, 3.615], [10.309, 10.519, 1.057], [9.345, 5.759, 8.655], [0.091, 3.395, 8.275], [3.726, 2.506, 3.533], [3.596, 8.174, 4.126], [5.654, 4.575, 6.289], [9.583, 7.006, 4.472], [3.576, 3.264, 8.22], [0.524, 10.09, 9.187], [0.845, 7.119, 8.473], [4.952, 1.297, 1.162], [10.583, 5.1, 2.991], [5.855, 9.001, 9.719], [5.689, 4.535, 9.765], [4.485, 1.893, 6.106], [5.878, 6.651, 8.575], [1.935, 9.051, 6.598], [0.742, 1.276, 4.469], [2.979, 5.684, 8.489], [3.312, 8.275, 8.717], [10.164, 2.141, 2.021], [1.819, 3.32, 5.668], [8.297, 0.42, 2.786], [5.353, 6.901, 2.692], [1.139, 2.184, 10.491], [5.449, 4.31, 1.565], [6.062, 0.052, 3.939], [9.787, 4.824, 6.0], [7.321, 10.457, 0.592], [6.899, 6.659, 5.01], [9.14, 1.594, 9.923], [7.241, 6.994, 0.434], [1.85, 8.416, 0.427], [2.259, 0.552, 1.974], [7.894, 5.228, 2.881], [2.294, 6.423, 2.404], [9.134, 2.794, 4.672], [5.92, 1.387, 9.602], [6.585, 2.756, 3.901], [9.791, 8.139, 10.769], [4.089, 5.019, 4.138], [1.666, 3.477, 2.3], [1.754, 1.109, 7.585], [4.976, 9.646, 1.68], [4.167, 7.029, 6.563], [7.396, 2.678, 0.957], [3.489, 10.765, 4.808], [1.381, 5.46, 10.735], [3.31, 0.129, 10.189]], "Sn": [[5.217, 8.393, 7.837], [5.492, 2.908, 0.027], [4.937, 6.762, 4.695], [2.468, 6.993, 10.009], [5.266, 10.85, 5.859], [10.337, 6.465, 7.014], [7.949, 1.226, 4.594], [4.8, 4.927, 7.976], [8.076, 8.252, 5.064], [8.82, 1.172, 0.942], [5.232, 10.661, 10.678], [4.968, 3.385, 4.878]]}}, "structure_relaxed_by_dft": {"cubic_cell_side_angstrom": 10.895, "positions_angstrom": {"Ga": [[1.893, 2.603, 3.915], [7.0, 3.728, 2.407], [2.322, 7.282, 7.129], [2.868, 2.3, 6.851], [5.807, 6.301, 10.466], [7.132, 6.853, 2.331], [9.316, 10.08, 7.071], [6.877, 10.047, 2.434], [10.83, 3.799, 1.656], [0.331, 9.378, 10.853], [2.629, 1.508, 0.448], [2.331, 9.363, 4.876], [9.23, 5.09, 4.266], [9.302, 3.887, 9.141]], "In": [[2.486, 10.228, 8.345], [0.089, 1.258, 8.975], [3.397, 4.695, 2.025], [0.319, 0.157, 2.848], [10.343, 6.248, 10.426], [4.139, 0.495, 2.93], [3.612, 8.01, 1.97], [7.648, 1.357, 8.35], [0.735, 6.894, 3.728], [10.651, 2.761, 6.138], [1.96, 3.85, 9.46], [7.944, 8.849, 10.191]], "O": [[8.171, 10.131, 8.535], [6.962, 1.031, 6.337], [9.81, 4.332, 0.109], [6.278, 9.02, 6.161], [8.787, 10.197, 5.236], [4.531, 10.316, 7.625], [7.701, 8.503, 3.01], [9.265, 8.179, 6.865], [3.458, 3.257, 0.17], [1.148, 6.557, 5.839], [9.8, 0.994, 7.187], [4.116, 6.661, 0.26], [7.862, 3.361, 8.232], [0.983, 9.107, 3.624], [10.324, 10.538, 1.057], [9.356, 5.773, 8.675], [0.094, 3.407, 8.285], [3.74, 2.5, 3.538], [3.606, 8.206, 4.123], [5.626, 4.617, 6.28], [9.586, 7.015, 4.464], [3.608, 3.258, 8.244], [0.521, 10.111, 9.192], [0.855, 7.116, 8.489], [4.926, 1.297, 1.158], [10.606, 5.103, 2.995], [5.864, 9.013, 9.724], [5.725, 4.532, 9.791], [4.514, 1.9, 6.118], [5.88, 6.657, 8.592], [1.923, 9.074, 6.616], [0.733, 1.293, 4.487], [3.008, 5.688, 8.498], [3.318, 8.289, 8.736], [10.179, 2.135, 2.023], [1.838, 3.336, 5.675], [8.303, 0.424, 2.79], [5.349, 6.921, 2.684], [1.144, 2.189, 10.507], [5.457, 4.32, 1.571], [6.068, 0.05, 3.947], [9.82, 4.824, 6.016], [7.329, 10.47, 0.586], [6.895, 6.682, 5.0], [9.152, 1.609, 9.939], [7.257, 7.012, 0.44], [1.86, 8.429, 0.416], [2.253, 0.555, 1.995], [7.904, 5.232, 2.894], [2.292, 6.448, 2.417], [9.147, 2.801, 4.68], [5.933, 1.387, 9.622], [6.596, 2.758, 3.923], [9.804, 8.152, 10.776], [4.093, 5.025, 4.125], [1.683, 3.482, 2.289], [1.758, 1.122, 7.605], [4.987, 9.66, 1.677], [4.171, 7.081, 6.554], [7.4, 2.661, 0.967], [3.497, 10.785, 4.832], [1.383, 5.461, 10.746], [3.313, 0.12, 10.203]], "Sn": [[5.222, 8.402, 7.844], [5.502, 2.907, 0.038], [4.931, 6.77, 4.69], [2.47, 6.995, 10.016], [5.283, 10.867, 5.873], [10.358, 6.465, 7.039], [7.962, 1.226, 4.602], [4.833, 4.91, 8.01], [8.09, 8.266, 5.076], [8.83, 1.165, 0.941], [5.238, 10.674, 10.688], [4.972, 3.393, 4.878]]}}, "run_times": ["r²SCAN response to a field in our DFT code, 4 runs (98 to 101 atoms): 25 to 30 s each on one H100."]}